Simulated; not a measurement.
{"material": "amorphous Be₀.₉Hf₀.₁O₁.₁ on Si", "family": "amorphous insulators on silicon, germanium and other cubic channels", "design": {"channel": "Si", "host": "Be", "guest": "Hf", "share": 0.1, "nitrogen": 0}, "what": "one cell of amorphous Be₀.₉Hf₀.₁O₁.₁", "formula": "Be60Hf7O74", "method": "Quenched from the melt with the learned potential PET-MAD, which also gave the vibrations, and relaxed with its cell in r²SCAN (our DFT code). The gap with vibrations is from one snapshot, so its difference from the gap at rest is noisy. A gap is at Γ. It passes over one filled level for every 20 anions, and up to as many empty ones that are spread over fewer than ten atoms. The optical permittivity is from r²SCAN in VASP.", "check_against_measurements": {"summary": "This method failed its check, against internal photoemission from one group on 12 channels and photoemission from seven groups on silicon. Between channels, a change in the insulator's conduction edge over the channel's valence edge was 0.68 eV off (root mean square), where 0.5 was allowed and predicting no change gives 0.70. A change of insulator was 0.69 eV off for electrons, against 0.64, and 0.87 for holes, against 0.92. Without silica, both were about twice as far off as predicting no change. Against internal photoemission, the conduction edges of insulators other than silica lay 0.5 eV too low on silicon, on average, and 0.5 eV too high on germanium. Barriers for holes were 0.7 eV too high on average, and Al₂O₃'s and HfO₂'s on silicon 0.9 to 2.3 eV too high. Nine of the alloy channels weren't compared, SiGe among them. The channel's gap, which the barrier for electrons subtracts, is unchecked, as are the density, the permittivity and the bonds.", "properties": {}}, "caveats": ["By our own rule, a cell is partly crystallised if its cations' strongest Bragg peak is over half a perfect crystal's. Glassy ones have 0.15 to 0.4 of it, and some lie between.", "The hybrid's gaps of these glasses can miss those of real films by about 2 eV either way. Silica's is 9.9 eV against a measured 8.9 (Afanas'ev and Stesmans, 2000)."], "quench_ps": 15.3, "partly_crystallised": false, "density_g_cm3": 3.732, "optical_permittivity_zz": 2.905, "gap_ev": {"r2scan": 4.876, "hse06": 6.065, "dielectric_dependent_pbe0": 7.759, "dielectric_dependent_pbe0_with_vibrations": 7.439}, "cations": {"Be": {"anions_around": 3.517, "median_bond_angstrom": 1.593}, "Hf": {"anions_around": 6.571, "median_bond_angstrom": 2.141}}, "largest_force_left_ev_angstrom": 0.021, "structure_from_learned_potential": {"lattice_angstrom": [[11.003, 0.0, 0.0], [0.0, 11.003, 0.0], [0.0, 0.0, 11.003]], "sites_fractional": [["O", 0.0622, 0.0389, 0.204], ["O", 0.0192, 0.1011, 0.602], ["O", 0.7555, 0.8197, 0.4119], ["Be", 0.1872, 0.9555, 0.2328], ["O", 0.3959, 0.4852, 0.0497], ["O", 0.8271, 0.7009, 0.6955], ["O", 0.0627, 0.278, 0.0565], ["O", 0.7514, 0.0816, 0.2013], ["O", 0.9195, 0.8581, 0.8587], ["O", 0.189, 0.2267, 0.2217], ["Be", 0.7893, 0.593, 0.8029], ["O", 0.2489, 0.3675, 0.7869], ["Be", 0.5445, 0.2397, 0.1948], ["Be", 0.1771, 0.3818, 0.4343], ["Be", 0.9551, 0.9588, 0.5776], ["Be", 0.4376, 0.128, 0.0012], ["Hf", 0.8934, 0.6469, 0.2074], ["Be", 0.3167, 0.7258, 0.8136], ["Hf", 0.8644, 0.3826, 0.4315], ["Be", 0.3811, 0.4404, 0.5367], ["Be", 0.6139, 0.9176, 0.9204], ["Be", 0.9476, 0.7371, 0.9317], ["Be", 0.1575, 0.6381, 0.6542], ["O", 0.0269, 0.8539, 0.6439], ["Be", 0.1558, 0.0839, 0.6693], ["Be", 0.7436, 0.8588, 0.1514], ["Be", 0.911, 0.8216, 0.7101], ["O", 0.4387, 0.3511, 0.4224], ["Be", 0.932, 0.2732, 0.0124], ["O", 0.9569, 0.6998, 0.3644], ["Be", 0.7926, 0.3453, 0.8106], ["Be", 0.1018, 0.1675, 0.1347], ["O", 0.64, 0.3445, 0.1931], ["O", 0.8846, 0.8639, 0.2095], ["O", 0.6137, 0.9757, 0.4606], ["O", 0.2153, 0.1305, 0.7885], ["Be", 0.5638, 0.3379, 0.4932], ["O", 0.8198, 0.6722, 0.936], ["O", 0.9182, 0.213, 0.347], ["Hf", 0.1276, 0.4114, 0.1927], ["O", 0.128, 0.957, 0.9449], ["Be", 0.5279, 0.0884, 0.7842], ["Be", 0.1659, 0.8569, 0.6462], ["O", 0.2882, 0.7808, 0.9398], ["O", 0.861, 0.4671, 0.7809], ["O", 0.5138, 0.523, 0.2655], ["O", 0.8443, 0.2716, 0.1254], ["O", 0.2377, 0.0203, 0.3503], ["O", 0.3983, 0.8764, 0.5078], ["O", 0.0493, 0.7353, 0.021], ["Be", 0.5207, 0.8197, 0.1269], ["Be", 0.2819, 0.5567, 0.0381], ["Be", 0.3948, 0.3465, 0.0571], ["Be", 0.6584, 0.7239, 0.4729], ["O", 0.3546, 0.0215, 0.9587], ["O", 0.7365, 0.9147, 0.0167], ["Be", 0.7679, 0.3779, 0.1706], ["Be", 0.6215, 0.87, 0.3534], ["Be", 0.4146, 0.7735, 0.4272], ["O", 0.5284, 0.1369, 0.3052], ["Be", 0.1777, 0.3723, 0.6659], ["Be", 0.71, 0.6545, 0.0261], ["Be", 0.7121, 0.8161, 0.693], ["O", 0.222, 0.8475, 0.1582], ["Hf", 0.0635, 0.1011, 0.3968], ["Be", 0.8354, 0.1831, 0.2378], ["O", 0.6732, 0.8345, 0.8226], ["O", 0.2429, 0.4184, 0.5539], ["O", 0.3771, 0.2493, 0.9623], ["Be", 0.1716, 0.8312, 0.0142], ["O", 0.677, 0.2985, 0.7438], ["Be", 0.9818, 0.4628, 0.7027], ["O", 0.5059, 0.0094, 0.6763], ["O", 0.6056, 0.9033, 0.215], ["O", 0.8015, 0.4874, 0.26], ["Be", 0.9646, 0.2286, 0.6258], ["Be", 0.4647, 0.1343, 0.6177], ["O", 0.6884, 0.5983, 0.5282], ["Be", 0.549, 0.6097, 0.8792], ["Be", 0.9457, 0.9766, 0.1478], ["O", 0.0385, 0.3368, 0.6612], ["O", 0.9215, 0.0433, 0.0219], ["O", 0.4511, 0.2115, 0.744], ["O", 0.8403, 0.2495, 0.9063], ["O", 0.3923, 0.5915, 0.5279], ["O", 0.1779, 0.2329, 0.4508], ["O", 0.8383, 0.2641, 0.5724], ["Be", 0.2722, 0.6277, 0.4582], ["Be", 0.9924, 0.9635, 0.9291], ["O", 0.2322, 0.7463, 0.7041], ["Be", 0.314, 0.2459, 0.8248], ["O", 0.5113, 0.86, 0.9972], ["O", 0.5063, 0.4174, 0.6229], ["Be", 0.1759, 0.4735, 0.8358], ["Be", 0.3132, 0.9874, 0.4956], ["O", 0.5465, 0.7435, 0.3795], ["O", 0.0966, 0.5434, 0.7376], ["Be", 0.7379, 0.925, 0.5095], ["Be", 0.7098, 0.2411, 0.6211], ["Be", 0.4931, 0.5717, 0.1108], ["Hf", 0.5358, 0.6058, 0.6447], ["Be", 0.8954, 0.8423, 0.3608], ["O", 0.6807, 0.384, 0.4218], ["O", 0.5587, 0.1337, 0.0887], ["Be", 0.2293, 0.0403, 0.8943], ["Be", 0.6056, 0.0527, 0.2101], ["O", 0.1439, 0.6388, 0.5119], ["O", 0.5922, 0.5914, 0.0098], ["Be", 0.7824, 0.8329, 0.9057], ["Be", 0.5178, 0.9097, 0.5788], ["Be", 0.813, 0.6092, 0.5879], ["O", 0.5946, 0.2025, 0.5463], ["O", 0.3242, 0.7001, 0.3461], ["O", 0.441, 0.7078, 0.1602], ["O", 0.9205, 0.5311, 0.5378], ["Hf", 0.7432, 0.1135, 0.0092], ["O", 0.9949, 0.5265, 0.121], ["Be", 0.4106, 0.4205, 0.2932], ["O", 0.2129, 0.9808, 0.5954], ["Be", 0.5405, 0.3192, 0.7199], ["O", 0.8115, 0.9226, 0.6292], ["Be", 0.284, 0.7226, 0.2051], ["O", 0.2651, 0.4264, 0.3169], ["O", 0.6196, 0.063, 0.8829], ["O", 0.9584, 0.9525, 0.4309], ["O", 0.733, 0.7096, 0.151], ["O", 0.4365, 0.6485, 0.7998], ["Be", 0.3803, 0.8838, 0.9673], ["O", 0.2108, 0.6039, 0.1535], ["O", 0.6016, 0.788, 0.6028], ["Be", 0.6376, 0.4458, 0.2964], ["O", 0.6475, 0.5699, 0.7865], ["Be", 0.0987, 0.6065, 0.0523], ["Be", 0.5501, 0.1038, 0.4426], ["O", 0.0425, 0.4242, 0.356], ["O", 0.4146, 0.3036, 0.1943], ["Be", 0.017, 0.6164, 0.4639], ["Be", 0.4699, 0.6568, 0.2917], ["O", 0.3982, 0.1104, 0.4937], ["O", 0.1719, 0.5188, 0.964], ["Hf", 0.3328, 0.2063, 0.3442]]}, "structure_after_r2scan": {"lattice_angstrom": [[10.908, -0.143, -0.061], [-0.143, 10.801, 0.167], [-0.061, 0.167, 11.237]], "sites_fractional": [["O", 0.0603, 0.0326, 0.2037], ["O", 0.0231, 0.1028, 0.595], ["O", 0.7568, 0.8149, 0.4163], ["Be", 0.181, 0.9485, 0.241], ["O", 0.3864, 0.4871, 0.0511], ["O", 0.8262, 0.7032, 0.7037], ["O", 0.07, 0.2771, 0.0564], ["O", 0.7556, 0.081, 0.1959], ["O", 0.9198, 0.8621, 0.8623], ["O", 0.1711, 0.2204, 0.2394], ["Be", 0.7883, 0.5919, 0.8075], ["O", 0.2536, 0.3757, 0.7723], ["Be", 0.5453, 0.2386, 0.1916], ["Be", 0.1795, 0.3812, 0.4268], ["Be", 0.9584, 0.9611, 0.5749], ["Be", 0.4449, 0.1298, 0.9913], ["Hf", 0.9068, 0.6564, 0.1988], ["Be", 0.3135, 0.7228, 0.8276], ["Hf", 0.8671, 0.3885, 0.4291], ["Be", 0.3899, 0.4453, 0.5307], ["Be", 0.6117, 0.9162, 0.9219], ["Be", 0.9432, 0.7389, 0.9365], ["Be", 0.1562, 0.6543, 0.6568], ["O", 0.0285, 0.8579, 0.65], ["Be", 0.1601, 0.09, 0.6634], ["Be", 0.7418, 0.8546, 0.1517], ["Be", 0.9115, 0.8266, 0.7154], ["O", 0.4404, 0.3547, 0.4213], ["Be", 0.9363, 0.279, 0.0112], ["O", 0.9617, 0.7022, 0.3589], ["Be", 0.794, 0.3454, 0.8044], ["Be", 0.0999, 0.1631, 0.137], ["O", 0.6452, 0.3447, 0.1945], ["O", 0.8804, 0.8653, 0.2116], ["O", 0.6157, 0.9726, 0.457], ["O", 0.2105, 0.1321, 0.7868], ["Be", 0.5674, 0.3395, 0.4888], ["O", 0.8169, 0.6679, 0.9376], ["O", 0.9158, 0.2176, 0.343], ["Hf", 0.1228, 0.4095, 0.1958], ["O", 0.1297, 0.9571, 0.9545], ["Be", 0.5227, 0.0812, 0.7804], ["Be", 0.1694, 0.8642, 0.653], ["O", 0.2842, 0.7731, 0.954], ["O", 0.862, 0.4707, 0.7677], ["O", 0.5161, 0.5213, 0.2609], ["O", 0.8482, 0.2792, 0.121], ["O", 0.2356, 0.0164, 0.3527], ["O", 0.3955, 0.8649, 0.5047], ["O", 0.0358, 0.7348, 0.0369], ["Be", 0.5172, 0.8187, 0.1308], ["Be", 0.2776, 0.5672, 0.031], ["Be", 0.3911, 0.346, 0.0534], ["Be", 0.6589, 0.7153, 0.4779], ["O", 0.3592, 0.0202, 0.9482], ["O", 0.7357, 0.9125, 0.0162], ["Be", 0.7742, 0.3842, 0.1691], ["Be", 0.6186, 0.863, 0.3551], ["Be", 0.4104, 0.7408, 0.4507], ["O", 0.5325, 0.1341, 0.3016], ["Be", 0.1745, 0.4049, 0.6552], ["Be", 0.7105, 0.6486, 0.0301], ["Be", 0.7113, 0.8238, 0.695], ["O", 0.2172, 0.8408, 0.1691], ["Hf", 0.0648, 0.1076, 0.3917], ["Be", 0.835, 0.1893, 0.2335], ["O", 0.6715, 0.8387, 0.8227], ["O", 0.2437, 0.4486, 0.533], ["O", 0.3812, 0.2535, 0.9542], ["Be", 0.1699, 0.8311, 0.0281], ["O", 0.6804, 0.2935, 0.7355], ["Be", 0.9787, 0.4681, 0.682], ["O", 0.5093, 0.0039, 0.6722], ["O", 0.6071, 0.8981, 0.2163], ["O", 0.8092, 0.4898, 0.261], ["Be", 0.9676, 0.2292, 0.6154], ["Be", 0.4681, 0.1299, 0.6112], ["O", 0.6883, 0.5926, 0.5453], ["Be", 0.5434, 0.6002, 0.8893], ["Be", 0.9398, 0.9802, 0.148], ["O", 0.0404, 0.3444, 0.6391], ["O", 0.9228, 0.0477, 0.0215], ["O", 0.4489, 0.2059, 0.7363], ["O", 0.8411, 0.2556, 0.9064], ["O", 0.3984, 0.6099, 0.5396], ["O", 0.1879, 0.234, 0.4586], ["O", 0.8386, 0.2612, 0.5653], ["Be", 0.2621, 0.6038, 0.4733], ["Be", 0.9938, 0.9685, 0.9339], ["O", 0.2312, 0.7545, 0.7202], ["Be", 0.3134, 0.2491, 0.8152], ["O", 0.5106, 0.8566, 0.0015], ["O", 0.5045, 0.4178, 0.6205], ["Be", 0.1804, 0.4768, 0.8293], ["Be", 0.3137, 0.9789, 0.493], ["O", 0.5459, 0.7334, 0.3858], ["O", 0.1053, 0.5376, 0.7214], ["Be", 0.7402, 0.9228, 0.5074], ["Be", 0.7118, 0.2361, 0.6167], ["Be", 0.4873, 0.5721, 0.1161], ["Hf", 0.538, 0.6061, 0.6604], ["Be", 0.8944, 0.8414, 0.3611], ["O", 0.682, 0.3907, 0.4191], ["O", 0.5601, 0.1348, 0.0871], ["Be", 0.2291, 0.0409, 0.8929], ["Be", 0.6087, 0.051, 0.2099], ["O", 0.1433, 0.6635, 0.5195], ["O", 0.5868, 0.5919, 0.0177], ["Be", 0.7802, 0.8351, 0.9062], ["Be", 0.5148, 0.9041, 0.5755], ["Be", 0.8143, 0.6062, 0.6017], ["O", 0.5951, 0.2025, 0.5419], ["O", 0.3204, 0.6732, 0.3513], ["O", 0.4341, 0.7071, 0.1673], ["O", 0.9234, 0.5393, 0.5412], ["Hf", 0.7422, 0.1157, 0.0074], ["O", 0.9892, 0.5172, 0.1147], ["Be", 0.4122, 0.4181, 0.2878], ["O", 0.2208, 0.986, 0.5975], ["Be", 0.5425, 0.3148, 0.7132], ["O", 0.812, 0.9267, 0.6276], ["Be", 0.2802, 0.712, 0.2144], ["O", 0.2684, 0.4154, 0.3089], ["O", 0.6124, 0.0648, 0.8843], ["O", 0.9599, 0.9527, 0.431], ["O", 0.7384, 0.7038, 0.1502], ["O", 0.4331, 0.6459, 0.8106], ["Be", 0.3798, 0.8811, 0.9701], ["O", 0.2036, 0.5958, 0.149], ["O", 0.6024, 0.7861, 0.606], ["Be", 0.6426, 0.4475, 0.2923], ["O", 0.6441, 0.5589, 0.8022], ["Be", 0.0919, 0.6003, 0.0461], ["Be", 0.5521, 0.1007, 0.4378], ["O", 0.0474, 0.428, 0.3587], ["O", 0.4127, 0.2981, 0.1896], ["Be", 0.0176, 0.6328, 0.4686], ["Be", 0.4649, 0.6527, 0.297], ["O", 0.4035, 0.1045, 0.4879], ["O", 0.169, 0.5363, 0.9476], ["Hf", 0.3335, 0.2039, 0.344]]}, "run_times": ["r²SCAN and HSE06 on the channel's crystal in our DFT code (8 atoms): 26 s on 16 vCPUs (Intel Xeon).", "melt, quench and vibrations of the glass with PET-MAD, 6 runs (141 atoms): 4,063 to 6,472 s each on 4 vCPUs (AMD EPYC).", "r²SCAN relaxation of the glass in our DFT code, 6 runs (141 atoms): 141 to 442 s each on 16 vCPUs (AMD EPYC, Intel Xeon).", "levels of the glass in our DFT code, once with HSE06 and twice with dielectric-dependent PBE0, 6 runs (141 atoms): 190 to 374 s each on 16 vCPUs (AMD EPYC).", "melt and quench of the insulator on the channel with PET-MAD, 10 runs (259 atoms): 1,436 to 1,662 s each on 16 vCPUs (AMD EPYC).", "r²SCAN relaxation of the stack in our DFT code, 10 runs (259 atoms): 116 to 471 s each on 16 vCPUs (AMD EPYC, Intel Xeon)."]}